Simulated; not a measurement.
{"subject": "Diffusion of one Ir adatom on monolayer WS₂ under 3% of biaxial tension", "series": ["Adatoms on monolayer WS₂ under 3% of biaxial tension, in which the adatom changes", "Ir adatoms on monolayer WS₂, under strain, in which the biaxial strain changes"], "substrate": "The cell has W₁₆S₃₂ and one adatom, in 13.06 × 13.06 Å at 60°, and is 18.6 Å high. The sheet is free-standing, with no atom held, and its unstrained r²SCAN+rVV10 lattice constant is 3.170 Å. The clean slab was relaxed in each semilocal method, also from one random shake, which found nothing lower by over 0.02 eV.", "method": {"r²SCAN+rVV10": "Plane-wave PAW in the DFT code, with a cutoff of 570 eV (the middle of a smooth one), 2 × 2 k-points centred on Γ, Gaussian smearing of 0.01 eV extrapolated to zero, and a dipole correction. Spin is collinear, with a free moment. Each site and saddle is converged to 0.03 eV/Å on DFT's own forces, and each saddle's DFT curvature along its path is negative or nearly zero, unless a doubt says otherwise. Forces had an SCF tolerance of 1e-6 eV an atom, which is looser than the default. Each energy had the default, and the program's search for lower electronic states.", "rev-vdW-DF2": "Converged in the same way at its own lattice constant (+0.1%), with a cutoff of 420 eV. Its points began at r²SCAN+rVV10's, and it had no search of its own for other sites or paths.", "PBEsol": "Converged in the same way at its own lattice constant (-0.8%), with a cutoff of 420 eV. Its points began at r²SCAN+rVV10's, and it had no search of its own for other sites or paths.", "HSE06+D3(BJ)": "Single points on r²SCAN+rVV10's structures, at 420 eV, with the search for lower electronic states. D3 has its published weights, under which its coefficients can jump along a path, so the barriers are HSE06's without it. Only each route's highest saddle was repeated.", "search": "The learned potential PET-MAD-S v1.6.0, corrected to this case's 31 r²SCAN+rVV10 points, proposed the structures. From 6 unlike places it found 3 sites and traced 3 paths between sites. Exchange with the surface's atoms isn't covered. Every energy here is DFT's, but which sites a saddle joins, and the stability of each point in other directions, rest on that corrected potential.", "left_out": "The energies have no zero-point or thermal part, and no spin–orbit coupling. The cell is neutral, and the surface has no defects but those named."}, "known_errors": ["Against 87 measured barriers on flat faces, mostly of metals, r²SCAN+rVV10's median error is 26% (0.08 eV), more often too high than too low, which misses our mark of 20%. Between cases that share an adatom or a substrate and differ by over 0.1 eV, it has the right order in 169 of 186 pairs, with a mean error of 47% of the mean difference. The measurements have errors too, and those of different laboratories sometimes differ severalfold. Only 9 of them aren't on metals (Ge(001), Si(001), TiO2(110), graphene), and there the median error is 31% (0.09 eV), or 26% in PBEsol.", "Against 26 measured adsorption energies of metal atoms, nearly all on metals, r²SCAN+rVV10's median error is 26% (0.53 eV; always guessing the measured median gives 15%), and it binds too strongly in 21. That misses our mark of 10%.", "A harder search from other starts, begun on another potential, was made for 10 random cases of this sort. It changed 1 of 8 barriers by over 0.03 eV (+0.03 eV), and 1 more had a value in only one of the searches. Rearranged structures are only met by chance, and it met one over 0.1 eV below the usual search's lowest in none of those cases. In one its lowest site was 0.4 eV (15%) higher.", "In 5 random cases on sheets, a wider cell changed barriers by a mean of 0.01 eV (2% of their mean size) and at most 0.02 eV, and adsorption energies by a mean of 0.03 eV (1% of their mean size) and at most 0.08 eV. In 1 case the larger cell gave no barrier."], "meanings": "An adsorption energy is from the clean slab and the free atom, and is negative where the atom binds. A barrier for hopping is the highest saddle on the lowest route that was found from the adatom's lowest site to a copy of it, less that site's energy. A structure counts as rearranged, and not as a site, if an atom of the slab has left its place, or if the adatom lies over 2 Å below where it would touch the slab from above (by covalent radii).", "energies_eV": {"barrier for hopping, in the easiest direction": {"r²SCAN+rVV10": 1.18, "rev-vdW-DF2": 1.216, "PBEsol": 1.538, "HSE06": 1.052}, "adsorption energy": {"r²SCAN+rVV10": -2.976, "rev-vdW-DF2": -3.258, "PBEsol": -3.908, "HSE06+D3(BJ)": -2.894}}, "agreement_between_methods": ["The barrier for hopping spans 0.486 eV among these 4 methods, or 39% of their mean size.", "The adsorption energy spans 1.014 eV among these 4 methods, or 31% of their mean size.", "They agree on the sign of each energy that more than one of them gives."], "rates_per_second": {"about": "At 25, 100, 250 and 400 °C, for crossing one copy of that saddle from the site that its barrier counts from, by transition-state theory with no tunnelling or recrossing. Every method takes r²SCAN+rVV10's prefactors, which treat the adatom alone, on a held slab, as a quantum harmonic oscillator. The prefactors haven't been checked against measurements, and an error of 0.1 eV in a barrier changes a rate 49-fold at 25 °C and 5.6-fold at 400 °C.", "hopping, in the easiest direction": {"prefactor": "9.7e12, 9.7e12, 9.6e12, 9.6e12 (from vibrations of 3.2, 3.5 and 4.6 THz at the site, and 1.0 and 5.2 THz across the saddle)", "r²SCAN+rVV10": "1.1e-7, 1.1e-3, 4.1e1, 1.4e4", "rev-vdW-DF2": "2.7e-8, 3.6e-4, 1.9e1, 7.5e3", "PBEsol": "9.8e-14, 1.6e-8, 1.5e-2, 2.9e1", "HSE06": "1.6e-5, 6.0e-2, 7.0e2, 1.3e5", "fastest_over_slowest": "1.6e8, 3.7e6, 4.8e4, 4.4e3"}}, "routes_in_r²SCAN+rVV10": {"barrier for hopping, in the easiest direction": "Routes of this height span the whole plane. On the corrected potential one of them has 2 moves, of 2.1 and 2.1 Å, and advances by (-1.6, -2.8) Å."}, "sites_and_saddles_in_r²SCAN+rVV10": {"lowest site": {"place": "the site above W", "nearest_neighbours_A": "1 S at 2.24, 1 S at 2.25, 1 S at 2.27, 1 W at 2.64", "height_over_the_clean_slab's_outermost_atom_A": 1.1, "most_displaced_atom_of_the_slab": "S, by 0.15 Å", "adatom's_Bader_charge_e": 0.15, "adatom's_Hirshfeld_moment_muB": 0.64, "cell's_moment_muB": 1.0, "highest_filled_and_lowest_empty_level_at_the_sampled_k_points_from_the_vacuum_eV": {"r²SCAN+rVV10": [-5.27, -4.92], "HSE06+D3(BJ)": [-5.46, -4.49]}, "atoms_around_the_adatom_A": "Ir 0.00 0.00 0.00; S -0.07 -1.99 -1.04; S 1.68 1.07 -1.03; S -1.75 1.03 -1.01; W -0.01 0.01 -2.64; S 3.22 -1.85 -1.10; S -3.31 -1.87 -1.10; S -0.03 3.82 -1.10; W 3.23 0.03 -2.63; W 1.59 -2.81 -2.63"}, "saddle of the hop": {"energy_over_the_lowest_site_eV": 1.18, "place": "0.5 Å from a bond's middle", "nearest_neighbours_A": "1 S at 2.08", "height_over_the_clean_slab's_outermost_atom_A": 1.75, "most_displaced_atom_of_the_slab": "S, by 0.09 Å", "adatom's_Bader_charge_e": 0.03, "adatom's_Hirshfeld_moment_muB": 0.93, "cell's_moment_muB": 1.0, "highest_filled_and_lowest_empty_level_at_the_sampled_k_points_from_the_vacuum_eV": {"r²SCAN+rVV10": [-4.94, -4.11], "HSE06+D3(BJ)": [-5.2, -3.88]}, "adatom's_rough_share_of_the_motion_along_the_path": 0.91, "atoms_around_the_adatom_A": "Ir 0.00 0.00 0.00; S -0.46 -0.91 -1.82; S 1.10 1.82 -1.72; S -2.13 1.88 -1.77; S 2.76 -0.97 -1.75; W -0.52 0.96 -3.35; W 1.16 -1.91 -3.31"}, "other site 1": {"energy_over_the_lowest_site_eV": 0.955, "place": "the site above S", "nearest_neighbours_A": "1 S at 2.07", "height_over_the_clean_slab's_outermost_atom_A": 2.02, "most_displaced_atom_of_the_slab": "S, by 0.05 Å", "adatom's_Bader_charge_e": -0.03, "adatom's_Hirshfeld_moment_muB": 1.06, "cell's_moment_muB": 1.0, "highest_filled_and_lowest_empty_level_at_the_sampled_k_points_from_the_vacuum_eV": {"r²SCAN+rVV10": [-5.13, -4.02]}, "atoms_around_the_adatom_A": "Ir 0.00 0.00 0.00; S 0.00 0.00 -2.07; S 3.26 -0.01 -2.02; S 1.63 2.83 -2.02; S 1.63 -2.83 -2.02; S -1.64 -2.83 -2.02; S -3.27 -0.01 -2.02; S -1.63 2.83 -2.02; W 0.00 1.91 -3.56; W 1.65 -0.96 -3.56; W -1.66 -0.96 -3.56"}}, "clean_surface": {"band_edges_on_a_Γ_centred_3x3_mesh_from_the_vacuum_eV": {"r²SCAN+rVV10": [-5.75, -4.52], "HSE06+D3(BJ)": [-5.95, -4.36]}, "the_same_at_the_k_points_of_the_adatom's_runs,_which_can_miss_the_edges": {"r²SCAN+rVV10": [-5.75, -4.23], "HSE06+D3(BJ)": [-5.95, -4.04]}}, "free_atom": {"moment_muB": {"r²SCAN+rVV10": 3.0, "rev-vdW-DF2": 3.0, "PBEsol": 3.0, "HSE06+D3(BJ)": 3.0}}, "run_times": ["r²SCAN+rVV10 scan of a sheet's lattice constant in the DFT code (3 atoms): 13 s on 8 vCPUs (AMD EPYC).", "r²SCAN+rVV10 relaxation of a clean slab (48 atoms): 110 s on 16 vCPUs (AMD EPYC).", "search for sites and paths on the learned potential PET-MAD-S v1.6.0 (49 atoms): 171 s on 8 vCPUs (AMD EPYC).", "r²SCAN+rVV10 single points that steer the search in the DFT code, 5 runs (49 atoms): 17 to 30 s each on one H100.", "search for sites and paths on the learned potential PET-MAD-S v1.6.0, corrected to the DFT points so far, 4 runs (49 atoms): 98 to 297 s each on 8 vCPUs (AMD EPYC).", "r²SCAN+rVV10 points that settle a minimum, and its search for lower states, in the DFT code, 2 runs (49 atoms): 41 to 65 s each on one H100.", "r²SCAN+rVV10 points that settle a saddle, and its search for lower states, in the DFT code, 2 runs (49 atoms): 36 to 40 s each on one H100.", "r²SCAN+rVV10 single point of a clean slab, with the search for lower states, in the DFT code (48 atoms): 16 s on one H100.", "r²SCAN+rVV10 states of a free atom in the DFT code (1 atoms): 242 s on 8 vCPUs (AMD EPYC).", "r²SCAN+rVV10 single point of a clean slab, for its band edges, in the DFT code (48 atoms): 8 s on one H100.", "r²SCAN+rVV10 single points for the adatom's vibrations in the DFT code, 2 runs (49 atoms): 24 to 26 s each on one H100.", "rev-vdW-DF2 scan of a sheet's lattice constant in the DFT code (3 atoms): 23 s on 8 vCPUs (AMD EPYC).", "rev-vdW-DF2 relaxation of a clean slab, 2 runs (48 atoms): 14 to 92 s each on 16 vCPUs (AMD EPYC, AMD EPYC 9755).", "rev-vdW-DF2 single point of a clean slab, with the search for lower states, in the DFT code (48 atoms): 46 s on 16 vCPUs (AMD EPYC).", "rev-vdW-DF2 states of a free atom in the DFT code (1 atoms): 164 s on 8 vCPUs (AMD EPYC).", "rev-vdW-DF2 points that settle a minimum, and its search for lower states, in the DFT code (49 atoms): 75 s on one H100.", "rev-vdW-DF2 points that settle a saddle, and its search for lower states, in the DFT code (49 atoms): 34 s on one H100.", "PBEsol scan of a sheet's lattice constant in the DFT code (3 atoms): 12 s on 8 vCPUs (AMD EPYC).", "PBEsol relaxation of a clean slab, 2 runs (48 atoms): 10 to 62 s each on 16 vCPUs (AMD EPYC, AMD EPYC 9755).", "PBEsol single point of a clean slab, with the search for lower states, in the DFT code (48 atoms): 61 s on 16 vCPUs (Intel Xeon).", "PBEsol states of a free atom in the DFT code (1 atoms): 30 s on 8 vCPUs (AMD EPYC).", "PBEsol points that settle a minimum, and its search for lower states, in the DFT code (49 atoms): 52 s on one H100.", "PBEsol points that settle a saddle, and its search for lower states, in the DFT code (49 atoms): 51 s on one H100.", "HSE06+D3(BJ) single point of a clean slab, with the search for lower states, in the DFT code (48 atoms): 33 s on one H100.", "HSE06+D3(BJ) states of a free atom in the DFT code (1 atoms): 198 s on 8 vCPUs (AMD EPYC).", "HSE06+D3(BJ) single point of a clean slab, for its band edges, in the DFT code (48 atoms): 16 s on one H100.", "HSE06+D3(BJ) single points, with the search for lower states, in the DFT code (49 atoms): 66 s on one H100."]}